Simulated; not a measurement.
{"title": "On bare bixbyite Y₂O₃(111), GaCl₃ converts the oxide: one Y atom leaves with Cl ligands, and the rest of the reagent stays", "sort": "conversion", "process": "A model of a step in thermal atomic layer etching. Materials and reagents are varied systematically, so this pair needn't be a known or workable etch.", "surface": "bare bixbyite Y₂O₃(111). The reacting atom is one of the top Y atoms, chosen for its low coordination. It starts with 5 O as neighbours.", "notation": "Each energy is that of its equation's right side less the left, so it's negative where energy is released. What isn't in square brackets is a gas.", "series": [{"series": "On oxides, GaCl₃ converts the oxide: a metal atom leaves with Cl ligands, and the rest of the reagent stays", "what_changes": "the surface", "here": "bare bixbyite Y₂O₃(111)"}, {"series": "On the (111) face of a bixbyite oxide, GaCl₃ converts the oxide: a metal atom leaves with Cl ligands, and the rest of the reagent stays", "what_changes": "the compound", "here": "Y₂O₃"}, {"series": "On bare bixbyite Y₂O₃(111), a reagent converts the oxide: one Y atom leaves with Cl ligands, and the rest of the reagent stays", "what_changes": "the reagent", "here": "GaCl₃"}, {"series": "On bare bixbyite Y₂O₃(111), MCl₃ converts the oxide: one Y atom leaves with Cl ligands, and the rest of the reagent stays", "what_changes": "the central atom M", "here": "Ga"}], "method": {"slab": "The slab was cut from the bulk crystal, with 3 trilayers, of which the lowest is held. Its back is bare and relaxed. For this record DFT relaxed all but the 40 held atoms of the slab's 120 (Y₄₈O₇₂), in a periodic cell of 14.97 by 14.97 Å at 120° (1.94 nm²) that is 27.5 Å high.", "dft": "Plane-wave PAW DFT in our DFT code, with a cutoff of 570 eV (around which the plane waves fade out), the Γ point alone, Gaussian smearing of 0.02 eV and a dipole correction. Each gas is one molecule in a box, at the same cutoff. Structures were converged on r²SCAN+rVV10's own forces, to 0.03 eV/Å unless a doubt says otherwise, by our optimiser, in which a learned potential only chooses the next point. Each energy is then a single point with a search for lower electronic states, magnetic ones included. The values in HSE06-D3(BJ), rev-vdW-DF2, RPBE and ωB97M-V are such single points on r²SCAN+rVV10's structures, and not those methods' own minima or saddles. RPBE has no dispersion term, so can put a state that dispersion binds, as it does a large adsorbed molecule, far too high.", "search": "Each changed surface was searched with the potential PET-MAD-S 1.6, learned from r²SCAN without spin, with D3(BJ) added, in 432 relaxations from random starts, short hot dynamics, ligands placed anew and hops of anions. Only forms in which every ligand is whole and bonded to some metal atom or the new centre, and no other metal atom has moved by over 1.6 Å, were counted. Those counts include a deeper search, from new starts and with more moves of anions, for the surface with 1 Ga in place of its Y atom. Molecules' shapes and spins were searched with the learned potential OrbMol-v2. DFT relaxed the lowest one or few of each, and its own lowest is given. A lower form may exist."}, "known_errors": ["This sort of step hasn't been checked against measurements on surfaces.", "A search with twice the effort and another seed led DFT to a form of one of the changed surfaces over 0.1 eV lower in 11 of 46 repeated cases (by up to 1.33 eV). Those repeats were made without any deeper search. On halides, slabs with 1.5 to 2.1 times the atoms changed 12 cases' energies by 0.076 eV on average (2.1% of their mean size), and by at most 0.22. VASP, on the same structures and where it found the same total moments, changed 26 cases' energies by 0.035 eV on average (1.3% of their mean size), and by at most 0.18. A finer k-mesh changed 24 cases' energies by 0.007 eV on average (0.2% of their mean size), and by at most 0.08.", "With two or more ligands on the atom, one search alone can miss a far lower form. ", "Molecules and crystals passed our check of the changes between like cases, against measured or tabulated enthalpies, which include the vibrations that these energies lack. r²SCAN+rVV10's mean errors, with their shares of the enthalpies' mean size, were 0.17 eV (5%) for 19 sublimations of halides, 0.10 eV (9%) for 13 gaseous dimers and adducts, 0.31 eV (33%) for 9 gas reactions that each exchange two to four F for Cl (half of it from InF₃ alone) and 0.33 eV (35%) for 4 reactions that form gaseous acetylacetonates. In the first two groups its values mostly lie above the enthalpies. On r²SCAN+rVV10's structures the four shares were 4, 8, 50 and 52% in HSE06-D3(BJ); 11, 10, 39 and 46% in rev-vdW-DF2; 43, 42, 41 and 53% in RPBE; 4, 5, 35 and 24% in ωB97M-V.", "Energies are electronic ones, extrapolated to no smearing, with no zero-point, thermal or entropy terms and no spin–orbit coupling. They hold for this slab and coverage, and the slab's size wasn't varied for this case.", "These are differences between minima. No barrier was calculated, nor any decomposition of the ligands, and each gas is the one written molecule, though some would condense or form larger ones.", "A conversion counts from the free reagent and the bare surface, so it includes the binding of all that stays. The merely adsorbed reagent may lie far lower, so a negative value doesn't show that the oxide is etched."], "values": [{"quantity": "energy of the conversion", "definition": "[the starting surface] + GaCl₃ → [the surface with 1 Ga in place of its Y atom] + YCl₃", "eV": {"r²SCAN+rVV10": 1.66, "HSE06-D3(BJ)": 1.84, "rev-vdW-DF2": 1.75, "RPBE": 1.49, "ωB97M-V": 1.71}, "agreement": "The 4 methods with dispersion agree on the sign, and span 0.18 eV, or 11% of r²SCAN+rVV10's value. RPBE, without dispersion, has the same sign as r²SCAN+rVV10."}], "states": {"about": "All of these are r²SCAN+rVV10's, unless a key names another method. An atom's number is its place in the cell, and a bonded neighbour is any atom within about 1.3 times the sum of the covalent radii. A slab's gap and edges are those of the whole thin slab at its k-points, surface states and underside included, so they aren't the material's own. Where a molecule has no bound empty level, its LUMO is a state of its box. The dipole is the whole cell's, and is positive where its positive end is on top. Numbers differ from state to state. Positions are those of the reacting atom, its ligands and their bonded neighbours, or of the atoms around a vacancy, with the vacuum along +z.", "each": [{"state": "the starting surface", "formula": "Y₄₈O₇₂", "bonded_neighbours_Å": {"Y106": "O115 2.18, O80 2.20, O111 2.24, O109 2.24, O88 2.40"}, "bonds_that_tie_it_to_the_surface_Å": {"Y106": [2.18, 2.2, 2.24, 2.24, 2.4]}, "bader_charges_e": {"Y106": 2.19}, "gap_eV": {"r²SCAN+rVV10": 3.51, "HSE06-D3(BJ)": 4.38}, "band_edges_from_the_vacuum_eV": {"r²SCAN+rVV10": {"highest_filled": -5.7, "lowest_empty": -2.19}, "HSE06-D3(BJ)": {"highest_filled": -6.37, "lowest_empty": -1.99}}, "dipole_e_Å": 0.0, "positions_Å": "O80 9.28 3.36 11.06; O88 9.46 0.75 12.39; Y106 9.36 3.00 13.22; O109 7.29 2.23 13.59; O111 9.39 5.20 13.59; O115 11.37 2.33 13.72"}, {"state": "GaCl₃", "formula": "GaCl₃", "bonded_neighbours_Å": {"Ga1": "Cl4 2.10, Cl3 2.10, Cl2 2.10"}, "bader_charges_e": {"Ga1": 1.61, "Cl4": -0.54}}, {"state": "the surface with 1 Ga in place of its Y atom", "formula": "GaY₄₇O₇₂", "other_starts_relaxed_by_dft_lie_higher_by_eV": [0.54], "bonded_neighbours_Å": {"Ga120": "O114 1.89, O110 1.91, O80 1.93, O108 1.93"}, "bonds_that_tie_it_to_the_surface_Å": {"Ga120": [1.89, 1.91, 1.93, 1.93]}, "bader_charges_e": {"Ga120": 1.9}, "gap_eV": {"r²SCAN+rVV10": 3.33, "HSE06-D3(BJ)": 4.21}, "band_edges_from_the_vacuum_eV": {"r²SCAN+rVV10": {"highest_filled": -5.48, "lowest_empty": -2.15}, "HSE06-D3(BJ)": {"highest_filled": -6.14, "lowest_empty": -1.93}}, "dipole_e_Å": 0.07, "positions_Å": "O80 9.27 3.34 11.08; O108 7.62 2.41 13.37; O110 9.36 5.05 13.42; O114 11.06 2.49 13.38; Ga120 9.35 3.19 13.00"}, {"state": "YCl₃", "formula": "YCl₃", "bonded_neighbours_Å": {"Y1": "Cl3 2.44, Cl4 2.44, Cl2 2.44"}, "bader_charges_e": {"Y1": 2.15, "Cl2": -0.72, "Cl3": -0.72, "Cl4": -0.72}, "homo_lumo_gap_eV": {"r²SCAN+rVV10": 4.84, "HSE06-D3(BJ)": 5.5}, "positions_Å": "Y1 7.62 8.11 7.67; Cl2 9.96 8.35 7.01; Cl3 6.05 7.00 6.18; Cl4 6.86 9.00 9.81"}]}, "run_times": ["r²SCAN+rVV10 relaxation in our DFT code, with the learned potential PET-MAD choosing the steps, 3 runs (120 atoms): 65 to 106 s each on 16 vCPUs (AMD EPYC, Intel Xeon).", "r²SCAN+rVV10 single point in our DFT code, with a search for lower electronic states, 3 runs (120 atoms): 180 to 198 s each on 16 vCPUs (AMD EPYC, Intel Xeon).", "search for low forms with the learned potential PET-MAD and D3(BJ), 4 runs (120 to 122 atoms): 1,667 to 3,117 s each on 16 vCPUs (AMD EPYC, Intel Xeon).", "search for low forms with the learned potential PET-MAD and D3(BJ) (120 atoms): 2,345 s on 32 vCPUs (AMD EPYC).", "rev-vdW-DF2 single point in our DFT code, with a search for lower electronic states, 2 runs (120 atoms): 75 to 83 s each on 16 vCPUs (AMD EPYC, Intel Xeon).", "RPBE single point in our DFT code, with a search for lower electronic states, 2 runs (120 atoms): 60 to 98 s each on 16 vCPUs (AMD EPYC).", "HSE06-D3(BJ) single point in our DFT code, with a search for lower electronic states (120 atoms): 18 s on one H200.", "ωB97M-V single point in our DFT code, with a search for lower electronic states (120 atoms): 44 s on one H200.", "search for a molecule's low forms with the learned potential OrbMol-v2, 2 runs (4 atoms): 20 s each on 8 vCPUs (AMD EPYC).", "r²SCAN+rVV10 relaxation of a molecule in our DFT code, with the learned potential OrbMol-v2 choosing the steps, 2 runs (4 atoms): 17 to 19 s each on 16 vCPUs (AMD EPYC).", "r²SCAN+rVV10 single point of a molecule in our DFT code, with a search for lower electronic states, 2 runs (4 atoms): 33 to 63 s each on 8 vCPUs (AMD EPYC, Intel Xeon).", "rev-vdW-DF2 single point of a molecule in our DFT code, with a search for lower electronic states, 2 runs (4 atoms): 19 to 49 s each on 8 vCPUs (AMD EPYC).", "RPBE single point of a molecule in our DFT code, with a search for lower electronic states, 2 runs (4 atoms): 12 to 13 s each on 8 vCPUs (AMD EPYC, Intel Xeon).", "HSE06-D3(BJ) single point of a molecule in our DFT code, with a search for lower electronic states, 2 runs (4 atoms): 27 to 29 s each on 8 vCPUs (AMD EPYC, Intel Xeon).", "ωB97M-V single point of a molecule in our DFT code, with a search for lower electronic states, 2 runs (4 atoms): 56 to 134 s each on 8 vCPUs (AMD EPYC).", "HSE06-D3(BJ) single point in our DFT code, with a search for lower electronic states (120 atoms): 21 s on one H100.", "ωB97M-V single point in our DFT code, with a search for lower electronic states (120 atoms): 54 s on one H100."]}